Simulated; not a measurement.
{"formula": "EuBN2", "space_group": "R-3c", "property": "band gap", "method": {"name": "HSE06, without phonons or spin–orbit coupling", "program": "dft", "known_error": "We have no test on trivalent europium, whose empty 4f level may set the gap, and in our tests on three chalcogenides of divalent europium, whose gaps start from 4f levels, HSE06 was 1 to 1.5 eV narrower than the measured gap."}, "notes": ["HSE06's band edges were sought on its k-mesh, at points where the ground state's bands lie at or near their edges, and where its own levels pointed to a narrower gap. So a place that symmetry doesn't fix is usually taken from those bands, and is only rough.", "HSE06 with spin–orbit coupling isn't set up here for magnets.", "Spin–orbit coupling, which is left out, splits a partly filled f shell, and may change this gap markedly.", "Coordinates of k are in the reciprocal axes of the conventional cell.", "The remaining notes are on the crystal's structure and ground state.", "r²SCAN can make the volume of a compound of divalent Eu 5% too small. It also binds trivalent Eu too weakly, by about 0.6 eV for each Eu atom beyond its usual error, in our test against measurement.", "r²SCAN can choose the wrong magnetic order in a metal."], "caution": "The crystal's structure or ground state is in some doubt; see the notes after the results.", "values": {"band_gap_eV": 1.6, "gap_type": "direct", "valence_top_at": "near k = (0.25, 0, 0.25)", "conduction_bottom_at": "near k = (0.25, 0, 0.25)", "least_direct_gap_eV": 1.6, "band_gap_with_spin_orbit_eV": null}, "structure": {"cell": {"a": 11.944, "c": 6.933}, "sites": [["Eu", "18e", 0.4499, 0, 0.25], ["B", "18e", 0.1214, 0, 0.25], ["N", "18e", 0.2435, 0, 0.25], ["N", "18e", 0.8762, 0, 0.25]], "relaxed_in": "r²SCAN", "starting_structure": "a measured one from the Crystallography Open Database"}, "ground_state": {"method": "r²SCAN", "program": "dft", "energy_above_hull_meV_per_atom": 0, "band_gap_eV": 0.0, "magnetic_order": "ferromagnetic"}, "notes_on_the_results": {"notes": ["Both edges belong to the majority spin.", "The conduction bands are as low at a point near k = (0, 0.25, 0.5), to within 0.01 eV.", "The structure was relaxed as a metal's, since r²SCAN leaves it no gap.", "The remaining notes are on the crystal's structure and ground state.", "Learned potentials relaxed some other structures of this formula and put them higher, and DFT didn't calculate them, so one may still be lower.", "Its Eu has a moment of about 6 μB, which marks it as trivalent, or nearly so. The real trivalent ion has no moment in its ground state, since its orbital moment, which is left out here, cancels its spin. r²SCAN also puts its one empty majority-spin 4f level at or just above the Fermi level, which closes any real gap or makes it far too narrow.", "r²SCAN puts europium's filled 4f states too high, which often closes a gap, and then makes its magnetic order unreliable. In that functional the crystal's electrons nearly fill whole bands, so the real one may well be a semiconductor."]}, "run_times": {"this_property": ["HSE06 single point with band energies, 2 runs (24 atoms, 4×4×4 k-mesh, spin-polarised): 2.3 min (bands at 1 k-point) and 2.3 min (bands at 3 k-points) on 16 vCPUs (AMD EPYC)."]}}